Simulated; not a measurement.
{"step": "RuO(C2H5)F3* → RuOF3* + C2H5*", "face": "Ru(0001)", "about": "Part of a network of reactions for the thermal atomic layer deposition of Ru on itself. The slab was cut from the crystal at rev-vdW-DF2's lattice (a = 2.711, c = 4.276 Å), and is 6.4 Å thick, with its lowest 50% of atoms held. In rev-vdW-DF2's tests of this slab with Cl, CO and an adatom, a finer k-mesh than the energies' moved an energy of adsorption by up to 0.01 eV (0.5%), a wider cell (where the site was the same) by 0.01 eV (0.6%), and more held layers by 0.07 eV (3.3%), where the percentages are of those energies' mean size.", "method": "Plane-wave PAW DFT in our DFT code. rev-vdW-DF2 made the structures and vibrations, from starts that learned potentials proposed, and r²SCAN+rVV10, optB88-vdW and RPBE are single points on those structures. optB88-vdW is close kin to rev-vdW-DF2, so their agreement shows little, and RPBE has no dispersion, so it binds large fragments too weakly. A star marks what is adsorbed. Each fragment is alone in its cell on a clean face, where a film that grows is crowded and rough. Energies are electronic, with no zero-point energy unless they say so. The slab is Ru64, with its lowest 32 atoms held, in a cell of 1.02 nm² by 25 Å, with a dipole correction. Its k-mesh is 2×2 shifted for structures and 3×3 shifted for energies, which are extrapolated from a Gaussian smearing of 0.2 eV. Each energy had a search for lower electronic states. rev-vdW-DF2's also tested for a magnet, and the other methods have spin only where it found one. Wavenumbers are with the slab held still, so by the reduced mass the stretch of a bond to one of its atoms is too low, by up to about half where that atom is much the lighter. Reactants and products are each at their lowest found, and apart, from runs that aren't among those timed here. Atoms count as bonded within 1.22 times the sum of their covalent radii plus 0.1 Å, and hollows of different stacking aren't told apart.", "search": "The learned potential PET-MAD began 18 scans and 40 guesses with the bonds half made, and refined the lowest, which it also tried at 24 other places. Another learned potential climbed from 32 copies of the lowest tops. DFT tried 4 of the lowest paths, and a lower one may exist. Moves between sites and conformers are taken to be faster than the step. One calculator jumped between all these structures, which is the likely cause of any warning on its trajectory's energy.", "known_errors": ["Against 15 barriers of small molecules on Ru, Rh, Ir and NiAl, derived from measurements (three are those of functionals that match molecular beams, one of them RPBE), the mean absolute error was 0.41 eV (46% of the mean size) in rev-vdW-DF2, 0.50 (55%) in r²SCAN+rVV10, 0.35 (39%) in optB88-vdW and 0.16 (18%) in RPBE. On average rev-vdW-DF2 put the 7 from the gas 0.56 eV (77%) too low, the 5 splittings on the surface 0.29 eV (31%) too low and the 3 recombinations 0.28 eV (22%) too high. In rev-vdW-DF2, 29 differences between them of over 0.2 eV (0.87 on average) were 58% off, and 86% had the right sign. So rev-vdW-DF2 missed our pass mark (0.2 eV and 25%, with differences under 50% off and 85% right in sign). RPBE met it. Trends between faces are barely tested. No measured case had a halogen, a precursor or a large ligand, or was on Mo or a silicide.", "In all 26 whole reactions that were checked against tabulated enthalpies (of metal halides, carbonyls and RuO₄), all four methods put the way from the gaseous precursor to the film too far uphill, by a mean 1.6 to 1.9 eV a molecule (47% to 57% of the mean size). Their spread doesn't show this error, and how it's shared among the steps is unknown.", "A random 162 steps were searched again on PET-MAD alone, about three times as hard and from another seed. In rev-vdW-DF2 its top was over 0.1 eV lower (about 14% of a typical barrier) in 24, and that much higher in 11. Only 10 of the lower ones were converged saddles that lead to the products, and those were at most 0.5 eV lower.", "As a test of the program alone, VASP made r²SCAN+rVV10 single points on the same structures for 1099 steps of smaller fragments without spin. Its barriers differed from our DFT code's by a mean 0.004 eV (0.6% of their mean size), and by at most 0.03."], "outcome": "The top is a saddle that was converged on DFT's forces, with a negative curvature along its mode. DFT relaxations from its two sides gave the structures before and after it. Those could stop at 0.05 eV/Å, so either may be a shelf and no true minimum.", "top_above_the_reactants_eV": {"rev-vdW-DF2": 0.58, "r²SCAN+rVV10": 0.6, "optB88-vdW": 0.57, "RPBE": 0.7, "range": "0.13 eV, 21% of their mean size (0.03 eV without RPBE)"}, "reaction_energy_eV": {"rev-vdW-DF2": -0.16, "r²SCAN+rVV10": -0.22, "optB88-vdW": -0.14, "RPBE": -0.32, "range": "0.18 eV, 86% of their mean size (0.08 eV without RPBE)", "signs": "agree"}, "rates": {"about": "By transition-state theory, at kT/h over the highest in free energy of the top and the two sides, with no tunnelling, diffusion or count of equivalent paths. Where two fragments meet, a constant is per site, and is to be multiplied by both coverages. The adsorbate's atoms vibrate harmonically on a rigid slab, with imaginary modes and those under 50 cm⁻¹ raised to that, which understates the entropy of what is loosely bound.", "°C": [200, 300, 400], "forward": {"rev-vdW-DF2_zero_point_change_to_the_top_eV": -0.05, "rev-vdW-DF2_prefactor_over_the_top_at_300_°C_per_s": "8.7e+12", "log10_rate_constant_per_s": {"rev-vdW-DF2": [7.2, 8.3, 9.0], "r²SCAN+rVV10": [6.9, 8.0, 8.8], "optB88-vdW": [7.3, 8.3, 9.1], "RPBE": [5.9, 7.2, 8.1], "range": [1.4, 1.1, 1.0], "range_without_RPBE": [0.4, 0.3, 0.3]}}, "backward": {"rev-vdW-DF2_zero_point_change_to_the_top_eV": -0.05, "rev-vdW-DF2_prefactor_over_the_top_at_300_°C_per_s": "3.0e+12", "log10_rate_constant_per_s": {"rev-vdW-DF2": [5.1, 6.4, 7.4], "r²SCAN+rVV10": [4.2, 5.7, 6.7], "optB88-vdW": [5.3, 6.6, 7.5], "RPBE": [2.1, 4.0, 5.3], "range": [3.2, 2.6, 2.2], "range_without_RPBE": [1.1, 0.9, 0.8]}}}, "in_rev-vdW-DF2": {"apart": {"RuO(C2H5)F3*": "Ru to 3 Ru; C to 1 Ru; H to 1 Ru; F to 1 Ru (×2); O to 2 Ru", "RuOF3*": "Ru to 2 Ru; F to 1 Ru (×2); O to 1 Ru", "C2H5*": "C to 3 Ru; H to 1 Ru (×2)"}, "along_the_path": {"before": {"eV_against_the_top_on_the_structures_mesh": -0.53, "parting_Ru1–C2_Å": 2.04, "bonded": "Ru to 3 Ru; C to 1 Ru; H to 1 Ru; F to 1 Ru (×2); O to 2 Ru"}, "top": {"eV_against_the_top_on_the_structures_mesh": 0.0, "parting_Ru1–C2_Å": 2.51, "bonded": "Ru to 3 Ru; C to 1 Ru; F to 1 Ru (×2); O to 2 Ru"}, "after": {"eV_against_the_top_on_the_structures_mesh": -0.78, "parting_Ru1–C2_Å": 3.06, "bonded": "Ru to 3 Ru; C to 2 Ru; H to 1 Ru (×2); F to 3 Ru; F to 1 Ru; O to 2 Ru"}}, "at_the_top": {"bonds_to_the_slab_Å": {"Ru1–Ru(s)": [2.47, 2.53, 2.59], "C2–Ru(s)": [2.2], "F9–Ru(s)": [2.13], "F11–Ru(s)": [2.11], "O12–Ru(s)": [2.02, 2.1]}, "own_bonds_Å": {"Ru1–C2": 2.51, "C2–H3": 1.15, "C2–C5": 1.52, "Ru1–F9": 2.25, "Ru1–F10": 1.91, "Ru1–F11": 2.07, "Ru1–O12": 2.03}, "bader_charge_e": -1.61, "bader_charges_e": {"Ru1": 1.18, "C2": -0.26, "C5": 0.02, "F9": -0.62, "F10": -0.57, "F11": -0.62, "O12": -0.85}, "work_function_eV": {"clean": 5.3, "with_it": 5.78}, "d_band_centre_of_the_bonded_atoms_when_clean_eV": -1.46, "largest_move_of_a_slab_atom_Å": 0.12, "wavenumbers_cm-1": "196i 69 88 97 105 135 149 157 173 193 206 225 279 285 294 333 374 396 422 486 525 575 825 927 995 1099 1141 1310 1343 1377 1439 2417 2562 2864 2931 3027", "structure_Å": "Ru1 0.00 0.00 1.94; C2 -1.91 -1.62 2.14; H3 -2.09 -2.74 1.96; H4 -1.13 -1.72 2.92; C5 -3.15 -0.97 2.73; H6 -4.07 -1.02 2.07; H7 -2.99 0.08 2.98; H8 -3.49 -1.51 3.63; F9 1.90 1.19 2.02; F10 -0.12 0.16 3.84; F11 1.39 -1.53 2.12; O12 -1.22 1.58 1.57; Ru(s) -1.38 -1.02 0.09; Ru(s) 0.01 1.47 -0.04; Ru(s) 1.45 -1.05 0.06; Ru(s) 2.70 1.38 0.06; Ru(s) -2.66 1.37 0.06"}}, "notes": ["Past the top further bonds part, to give RuOF2* + C2H5* + F*, so the path doesn't end at the equation's products, and any backward rate follows only from detailed balance."], "run_times": ["a search for a fragment's poses with the learned potential PET-MAD (76 atoms): 616 s on 16 vCPUs (AMD EPYC).", "a search for a step's saddles with the learned potential PET-MAD (76 atoms): 3,397 s on 16 vCPUs (Intel Xeon).", "rev-vdW-DF2 search for a saddle and its ends in our DFT code, with the learned potential PET-MAD choosing the steps, 2 runs (76 atoms): 530 to 2,272 s each on 16 vCPUs (AMD EPYC).", "rev-vdW-DF2 relaxation of a slab in our DFT code (64 atoms): 29 s on 16 vCPUs (AMD EPYC).", "rev-vdW-DF2 single point on a slab in our DFT code, with a search for lower electronic states, 3 runs (64 to 76 atoms): 18 to 328 s each on 16 vCPUs (AMD EPYC).", "r²SCAN+rVV10 single point on a slab in our DFT code, with a search for lower electronic states, 2 runs (64 to 76 atoms): 115 to 708 s each on 16 vCPUs (AMD EPYC, Intel Xeon).", "optB88-vdW single point on a slab in our DFT code, with a search for lower electronic states, 2 runs (64 to 76 atoms): 35 to 238 s each on 16 vCPUs (AMD EPYC, Intel Xeon).", "RPBE single point on a slab in our DFT code, with a search for lower electronic states, 2 runs (64 to 76 atoms): 31 to 121 s each on 16 vCPUs (AMD EPYC, Intel Xeon).", "searches for saddles and their ends with a learned potential, and not DFT (76 atoms): 25 s on one shared H100.", "rev-vdW-DF2 force constants of an adsorbate by finite differences in our DFT code, 2 runs (76 atoms): 497 to 1,326 s each on 16 vCPUs (AMD EPYC, Intel Xeon)."]}